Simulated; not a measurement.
{"formula": "Na2Pb3HfSe6", "space_group": "C2/m", "property": "relaxed structure and formation energy", "method": {"name": "r²SCAN+rVV10", "program": "dft"}, "notes": ["A learned potential took the relaxation's first steps, and DFT finished it. No distortion of lower symmetry was looked for, except any that an order of spins or orbitals brings, so the crystal may be unstable against one.", "The values with spin–orbit coupling rest on a further run, with no atom moved. All the others leave it out. In our tests on four compounds of Pb, formation energies lay 0.12 eV per atom below measured enthalpies on average without the coupling, and 0.03 below with it.", "The hull is built from a list of measured and predicted phases of these elements, in the same method. Most of those were relaxed by a learned potential and then loosely by DFT, which in a few left the potential's cell as it was.", "In our tests the cohesive energies of 22 transition metals missed by 0.4 eV per atom on average, and a compound carries its elements' errors in proportion.", "Without spin–orbit coupling, which lowers free atoms of Tl, Pb, Bi and Po, the cohesive energy is too high.", "A label such as Pb1 counts that element's sites, in the structure's order.", "The formation energy is relative to bcc Na, fcc Pb, hcp Hf and trigonal Se.", "Our list of phases has no other structure of this formula, so none was compared.", "Without spin–orbit coupling, the gap in r²SCAN+rVV10 of a compound of Pb, Bi or Po can be far wider than the real one, as it is in PbTe and Bi₂Te₃.", "With spin–orbit coupling a gap in r²SCAN+rVV10 is usually too narrow, so it needn't be nearer the real one than the gap without."], "structure": {"cell": {"a": 7.32, "b": 12.585, "c": 7.244, "beta": 109.15}, "sites": [["Na", "4g", 0, 0.1671, 0], ["Pb", "2c", 0, 0, 0.5], ["Pb", "4h", 0, 0.3341, 0.5], ["Hf", "2b", 0, 0.5, 0], ["Se", "4i", 0.2737, 0, 0.2358], ["Se", "8j", 0.2271, 0.3486, 0.2215]], "relaxed_in": "r²SCAN+rVV10", "before_relaxation": {"source": "a calculated one from the Alexandria database", "space_group": "C2/m", "cell": {"a": 7.424, "b": 12.797, "c": 7.303, "beta": 109.29}, "sites": [["Na", "4g", 0, 0.1681, 0], ["Pb", "2c", 0, 0, 0.5], ["Pb", "4h", 0, 0.3357, 0.5], ["Hf", "2b", 0, 0.5, 0], ["Se", "4i", 0.2752, 0, 0.2349], ["Se", "8j", 0.2259, 0.3502, 0.2218]]}}, "values": {"formation_energy_eV_per_atom": -1.066, "energy_above_hull_meV_per_atom": 33, "cohesive_energy_eV_per_atom": 3.94, "band_gap_eV": 1.45, "gap_is_direct": true, "least_direct_gap_eV": 1.45, "density_g_per_cm3": 6.95, "volume_Å3_per_atom": 26.27, "magnetic_order": "none", "formation_energy_with_spin_orbit_eV_per_atom": -1.01, "band_gap_with_spin_orbit_eV": 1.07, "least_direct_gap_with_spin_orbit_eV": 1.1, "dimensions_of_bonding": 3, "is_polar": false, "nearest_neighbours_Å": {"Hf–Se": 2.69, "Na–Se": 2.95, "Pb–Se": 2.95}, "neighbours": {"Na": "6 Se (2 at 2.95, 2 at 2.97 and 2 at 3.02 Å) [NaSe₆ octahedron, angles 79 to 97°]", "Pb1": "6 Se (4 at 3.01 and 2 at 3.19 Å) [PbSe₆ octahedron, angles 79 to 101°]", "Pb2": "6 Se (2 at 2.95, 2 at 3.01 and 2 at 3.27 Å) [PbSe₆ octahedron, uneven bonds, angles 81 to 96°]", "Hf": "6 Se (4 at 2.69 and 2 at 2.74 Å) [HfSe₆ octahedron]", "Se1": "1 Hf at 2.74 Å, 3 Pb (2 at 2.95 and 1 at 3.19 Å) and 2 Na at 3.02 Å", "Se2": "1 Hf at 2.69 Å, 2 Na at 2.95 and 2.97 Å and 3 Pb (2 at 3.01 and 1 at 3.27 Å)"}, "lowest_mixture_of_other_formulas": [{"formula": "PbSe", "space_group": "Fm-3m", "share_of_atoms": 0.5, "formation_energy_eV_per_atom": -0.669, "structure_is_from": "the Materials Project"}, {"formula": "Na2HfSe3", "space_group": "C2/m", "share_of_atoms": 0.5, "formation_energy_eV_per_atom": -1.529, "structure_is_by_analogy": true}], "energy_above_that_mixture_meV_per_atom": 33}, "notes_on_the_results": {"notes": ["Through its 6 Se, Na shares edges with 3 Na, 6 Pb and 3 Hf, and corners with 6 Pb. Through its 6 Se, each Pb shares edges with 4 Na, 6 Pb and 2 Hf, and corners with 4 Na and 2 Hf. Through its 6 Se, Hf shares edges with 6 Na and 6 Pb, and corners with 6 Pb.", "No moments survive from a start with parallel spins.", "The band gap is direct, at the zone-boundary point k = (0, 0, 0.5). Here k is in the reciprocal axes of the conventional cell."], "on_the_method": {"known_error": "On compounds with a large volume per atom in our tests, it missed measured formation enthalpies by 0.06 eV per atom and volumes by 1.7% on average. Its competing phases and elements may have used any of our builds. Put on one zero, their energies agreed within 0.13 meV per atom in nine of ten, but about one magnetic run in fifty ended in another state."}}, "run_times": {"relaxation_and_ground_state": ["The learned potential PET-MAD, first guess at the structure, which DFT may not use (12 atoms): 11 s on 4 vCPUs (AMD EPYC).", "r²SCAN+rVV10 single point, 2 runs (12 atoms): 18 s (3×3×3 k-mesh) and 42 s (30 k-points, spin-polarised) on 4 vCPUs (Intel Xeon).", "r²SCAN+rVV10 single point (12 atoms, 5×5×5 k-mesh): 11 s on 16 vCPUs (Intel Xeon).", "r²SCAN+rVV10 relaxation (12 atoms, 30 k-points, 7 steps): 17 s on 16 vCPUs (Intel Xeon).", "r²SCAN+rVV10 single point with band energies (12 atoms, 36 k-points, bands at 84 k-points): 16 s on 16 vCPUs (Intel Xeon).", "r²SCAN+rVV10 single point with band energies (12 atoms, 36 k-points, bands at 16 k-points): 39 s on 4 vCPUs (Intel Xeon).", "r²SCAN+rVV10+SOC single point with band energies, 2 runs (12 atoms, 3×3×3 k-mesh): 11 s (bands at 8 k-points) and 17 s (with a search for the band edges over many further k-points) on 16 vCPUs (Intel Xeon).", "Together these used 27 vCPU-minutes."]}}